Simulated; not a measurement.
{"formula": "ZnSe2", "space_group": "Pa-3", "property": "Bader charges", "method": {"name": "r²SCAN, with Bader's analysis of the density", "program": "our DFT code", "known_error": "In our tests on over 100 crystals, our DFT code's and VASP's mean charges of an element differed by 0.01 e in the median, and by about 0.3 e at most, in perchlorates, where our DFT code's match a calculation with all the electrons."}, "notes": ["A Bader charge is not an oxidation state: in a salt it's usually smaller, and in an alloy it also counts how the atoms share the space.", "Our own script averages the atoms' charges, and gives any maximum of the density on a bond between two like atoms of a non-metal or metalloid to those atoms.", "The remaining notes are on the crystal's structure and ground state.", "The gap in r²SCAN is typically 20 to 30% too narrow, by our tests."], "structure": {"cell": {"a": 6.307}, "sites": [["Zn", "4a", 0, 0, 0], ["Se", "8c", 0.3917, 0.3917, 0.3917]], "relaxed_in": "r²SCAN", "starting_structure": "a calculated one from the Materials Project"}, "values": {"mean_charges_e": {"Zn": 0.88, "Se": -0.44}, "mean_basin_volumes_Å3": {"Zn": 12.5, "Se": 25.1}}, "ground_state": {"method": "r²SCAN", "program": "our DFT code", "energy_above_hull_meV_per_atom": 135, "magnetic_order": "none"}, "run_times": {"this_property": ["Our DFT code, r²SCAN single point with Bader charges (12 atoms, 250 k-points): 14 s on 4 vCPUs (AMD EPYC)."]}}